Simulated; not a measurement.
{"material": "amorphous GeO₂", "defect": "P in place of O", "method": "These results are calculated by density functional theory, in the hybrid HSE06 unless a key names another functional. The film is modelled by 6 periodic cells, with no surface, which were chosen from 11 for a low energy and a wide gap. First the learned potential PET-MAD-S 1.6 quenched them from the melt at about 60 K/ps, with springs to keep hot anions from pairing. r²SCAN then aged each by keeping whichever of over 100 local disturbances lowered it, and r²SCAN+rVV10 relaxed it to zero stress. Plain r²SCAN then relaxed its atoms once more. Each site is a random O atom of a cell. The film only relaxes about the defect, and isn't melted or annealed with it, so an impurity that was there during growth may be bonded otherwise. Our plane-wave PAW DFT code relaxed each charge at fixed volume and spin, first in r²SCAN (500 eV) from distorted starts and from the neighbouring charges' structures, and then in HSE06 (450 eV) from the best of those, at the k-point (¼, ¼, ¼), with Γ too for the band edges. Spin–orbit coupling and zero-point motion are left out. Charged cells have Kumagai and Oba's correction, and vertical levels that of Gake et al., both in our own code, with the film's dielectric constants from perturbation theory in r²SCAN, at Γ in one to three of its cells.", "known_error": "In our tests, mostly on vacancies, H and main-group guests in oxides and nitrides, a site's thermodynamic level in HSE06 moved by 0.05 eV in VASP at the same structures (root mean square), by 0.2 in a cell four times as large, and by 0.2 with 60% more starts, which moved a mean of six sites by 0.1. Most hardly moved, and a few by 1 eV or more. Those starts moved HSE06's vertical levels by 0.4 eV, and formation energies in both HSE06 and r²SCAN by 0.2, apart from two sites in Si₃N₄. Where we compared them, HSE06's gaps of such cells lay from about 1.5 eV under measured ones (SiO₂ and AlN) to about 1 over (Nb₂O₅), so whether a level near an edge is in a real film's gap isn't settled.", "check_against_measurements": "In HSE06, eleven vertical levels in amorphous oxides were 0.9 eV from measured absorption, photoemission and detrapping energies (root mean square), which misses our bar of 0.6, though an absorption also has the attraction that these leave out. The error in a change was 1.2 eV, against 2.1 for predicting none. HSE06's thermodynamic levels in two silicate glasses failed against redox potentials in melts: under 80% of pairs were in order, and changes were worse than predicting none. A melt compensates each charge and these cells don't, and the errors follow the defect's charge, by about 1 eV for each unit.", "definitions": "A level is the Fermi level at which two relaxed charges are equal in energy, whatever barrier lies between them. A vertical level keeps the atoms of its first charge, and has no attraction between electron and hole. Each method's edges are its own highest filled and lowest empty levels of the same cell with nothing added. They can be tail states, and they and the film's own traps can lie on the miscoordinated atoms that a fast quench leaves. U is the level at which a charge gains an electron less that at which it loses one. It is given only at sites where every carrier is on or beside the defect, so its mean needn't be the difference of the mean levels. A carrier counts as spread if under about half of it lies in a sphere of 15 atoms' volume. So small a cell can't hold a shallow, hydrogen-like state. A state with no unpaired electron is spin-restricted. Each method has its own state of each charge, which is the lowest that it found, except that one with a spread carrier has to be 0.7 eV lower to count, and one with a carrier trapped elsewhere 0.5 eV. Charges that weren't tried can be lower, as the film itself can trap further carriers. A bond is any contact within 0.45 Å of the covalent radii's sum that no third atom bridges at over 80°. Formation energies have the Fermi level at the method's own valence edge, and exchange atoms with black P and O₂ molecules. They leave out what the glass itself gained, where undoing the defect shows a gain. An atom's spin or share is that in its Voronoi cell.", "charges_tried": ["+1", "0", "−1"], "site": "3 of 6", "place_angstrom": [10.59, 2.71, 0.29], "bonds_of_the_O_that_was_there_in_r2scan": "Ge at 1.75, Ge at 1.76 Å", "the_host_cells_atoms_by_number_of_bonds_in_r2scan": {"Ge": {"4": 36}, "O": {"2": 72}}, "structure_before_relaxing_made_from_the_r2scan_host": {"lattice_angstrom": [[11.871, 0.337, -0.143], [0.337, 11.503, -0.163], [-0.143, -0.163, 11.832]], "positions_angstrom": {"Ge1": [6.49, 5.72, 2.57], "Ge2": [10.63, 5.95, 10.09], "Ge3": [8.64, 4.11, 6.23], "Ge4": [8.66, 0.97, 2.35], "Ge5": [1.53, 6.76, 9.7], "Ge6": [4.38, 7.47, 6.93], "Ge7": [0.75, 2.35, 8.6], "Ge8": [7.07, 1.89, 9.2], "Ge9": [2.0, 2.02, 1.75], "Ge10": [11.28, 3.76, 1.53], "Ge11": [10.43, 9.79, 6.23], "Ge12": [10.94, 9.11, 3.03], "Ge13": [4.74, 0.14, 9.96], "Ge14": [5.95, 2.52, 6.36], "Ge15": [2.96, 2.74, 10.77], "Ge16": [10.2, 1.43, 7.1], "Ge17": [7.87, 9.61, 2.32], "Ge18": [10.35, 2.69, 4.35], "Ge19": [2.46, -0.08, 8.07], "Ge20": [8.98, 5.79, 0.71], "Ge21": [9.36, 3.16, 10.89], "Ge22": [9.09, 7.11, 7.65], "Ge23": [11.99, 11.28, 1.02], "Ge24": [6.32, 7.17, 9.45], "Ge25": [1.17, 9.81, 10.39], "Ge26": [5.7, 9.36, 11.66], "Ge27": [5.48, 4.32, 10.56], "Ge28": [6.53, 2.87, 1.51], "Ge29": [1.08, 4.96, 7.02], "Ge30": [4.41, 2.28, 3.77], "Ge31": [5.75, 7.99, 4.33], "Ge32": [1.73, 9.08, 6.42], "Ge33": [0.99, 6.77, 4.46], "Ge34": [3.48, 6.62, 2.73], "Ge35": [3.84, 4.47, 5.81], "Ge36": [3.2, 8.12, 0.17], "O37": [11.49, 7.48, 3.33], "O38": [11.06, 1.67, 5.58], "O39": [2.1, 1.61, 7.77], "O40": [6.76, 9.13, 3.55], "O41": [5.52, 8.43, 6.01], "O42": [2.46, 7.19, 1.43], "O43": [9.08, 2.77, 7.31], "O44": [4.82, 8.44, 0.72], "O45": [2.28, 10.72, 6.39], "O46": [10.09, 0.27, 1.73], "O47": [4.38, 3.99, 4.21], "O48": [9.88, 4.24, 5.01], "O49": [7.93, 7.46, 8.9], "O50": [0.08, 3.75, 7.76], "O51": [7.67, 6.58, 1.54], "O52": [3.05, 7.05, 10.5], "O53": [8.33, 4.36, -0.11], "O54": [6.54, 6.42, 4.16], "O55": [0.44, 5.8, 10.69], "O56": [4.79, 3.66, 7.03], "O57": [0.74, 8.33, 9.57], "O58": [7.11, 3.57, 5.57], "O59": [8.68, 1.9, 9.9], "O60": [4.82, 10.84, 11.33], "O61": [4.43, 10.92, 8.32], "O62": [7.86, 1.84, 1.06], "O63": [2.23, 5.81, 3.68], "O64": [4.19, 7.98, 3.56], "O65": [1.06, 0.57, 1.58], "O66": [0.29, 6.03, 5.89], "O67": [5.19, 6.67, 8.23], "O68": [9.32, 8.48, 6.59], "O69": [6.66, 1.46, 7.54], "O70": [6.44, 0.49, 10.02], "O71": [2.78, 1.84, 3.31], "O72": [0.3, 9.51, 2.17], "O73": [10.33, 5.21, 1.71], "O74": [7.35, 9.62, 0.65], "O75": [1.84, 11.0, 9.33], "O76": [2.95, 8.32, 7.47], "O77": [11.46, 2.91, 3.05], "O78": [10.56, 6.72, 8.52], "O79": [6.13, 5.95, 10.69], "O80": [3.72, 4.3, 10.41], "O81": [9.85, 11.31, 6.92], "O82": [3.98, 1.7, 9.82], "O83": [1.92, 5.91, 8.23], "O84": [11.67, 10.81, 11.13], "O85": [1.7, 8.34, 4.85], "O86": [10.59, 10.02, 4.5], "O87": [3.21, 2.17, 0.51], "O88": [3.9, 6.21, 5.83], "O89": [6.46, 3.53, 9.34], "O90": [1.13, 3.53, 1.41], "O91": [9.57, 6.65, 11.31], "O92": [7.99, 11.25, 2.85], "O93": [11.98, 9.39, 6.93], "O94": [5.69, 3.48, 0.15], "O95": [11.3, 1.53, 8.46], "O96": [8.88, 1.99, 3.73], "O97": [5.07, 1.51, 5.2], "O98": [4.82, 5.72, 2.0], "O99": [5.89, 8.75, 10.04], "O100": [9.41, 8.8, 2.23], "O101": [2.19, 4.01, 6.08], "O102": [1.3, 2.78, 10.2], "O103": [5.44, 1.89, 2.43], "O104": [2.25, 9.48, 11.74], "O105": [10.28, 4.25, 9.87], "O106": [7.13, 4.12, 2.59], "O107": [8.41, 5.7, 6.88], "P108": [10.59, 2.71, 0.29]}}, "gap_in_hse06_ev": 5.15, "gap_in_r2scan_ev": 3.84, "levels": [{"charges": "+1/0", "above_valence_edge_in_hse06_ev": 3.69, "below_conduction_edge_in_hse06_ev": 1.46, "above_valence_edge_in_r2scan_ev": 2.63}, {"charges": "0/−1", "above_valence_edge_in_hse06_ev": 3.79, "below_conduction_edge_in_hse06_ev": 1.36, "above_valence_edge_in_r2scan_ev": 2.9}], "vertical_levels": [{"from_charge": "0", "to_charge": "+1", "above_valence_edge_in_hse06_ev": 1.14, "below_conduction_edge_in_hse06_ev": 4.01}, {"from_charge": "0", "to_charge": "−1", "above_valence_edge_in_hse06_ev": 5.19, "below_conduction_edge_in_hse06_ev": -0.04, "notes_on_hse06": ["Here it lies within the conduction band."]}, {"from_charge": "−1", "to_charge": "0", "above_valence_edge_in_hse06_ev": 1.91, "below_conduction_edge_in_hse06_ev": 3.24}], "u_by_charge_in_hse06_ev": {"0": 0.1}, "states_in_hse06": [{"charge": "+1", "unpaired_electrons": 0, "carriers": "on or beside the defect", "lowest_of_the_charges_tried_at_fermi_levels": "below 3.69 eV", "formation_energy_in_r2scan_ev": 1.87, "correction_included_in_hse06_ev": 0.39, "bonds_of_the_added_P": "O at 1.74, Ge at 2.26, Ge at 2.31 Å", "new_bonds_between_anions": ["O46–P108 at 1.74 Å"], "unpaired_electrons_tried_in_either_method": [0, 2], "starts": {"HSE06": 1, "r²SCAN": 15}, "largest_force_ev_per_angstrom": 0.031, "relaxed_positions_of_atoms_that_moved_over_0.15_angstrom": {"Ge4": [8.79, 1.12, 2.16], "Ge8": [6.89, 1.89, 9.19], "Ge10": [11.43, 3.82, 1.69], "Ge12": [10.75, 9.0, 3.13], "Ge23": [12.14, 11.21, 0.97], "Ge31": [5.78, 8.21, 4.27], "O40": [6.68, 9.49, 3.5], "O46": [10.32, 0.96, 1.16], "O49": [7.94, 7.29, 9.04], "O54": [6.67, 6.71, 4.04], "O59": [8.52, 1.94, 9.78], "O65": [1.14, 0.47, 1.81], "O68": [9.26, 8.45, 6.75], "O72": [-0.11, 9.7, 2.27], "O74": [7.3, 9.83, 0.67], "O77": [11.68, 3.11, 3.28], "O79": [5.97, 5.96, 10.69], "O86": [10.46, 9.86, 4.61], "O87": [3.14, 2.02, 0.45], "O88": [4.05, 6.24, 5.75], "O89": [6.3, 3.52, 9.39], "O90": [1.3, 3.56, 1.55], "O92": [8.72, 11.13, 2.67], "O96": [9.07, 2.18, 3.47], "O100": [9.26, 8.56, 2.34], "P108": [11.0, 2.17, 0.12]}}, {"charge": "0", "unpaired_electrons": 1, "carriers": "on or beside the defect", "lowest_of_the_charges_tried_at_fermi_levels": "above 3.69 eV and below 3.79 eV", "formation_energy_in_r2scan_ev": 4.5, "bonds_of_the_added_P": "Ge at 2.23, Ge at 2.27 Å", "atoms_with_most_spin": [{"atom": "P108", "spin": 0.76}], "unpaired_electrons_tried_in_either_method": [1], "starts": {"HSE06": 1, "r²SCAN": 17}, "largest_force_ev_per_angstrom": 0.028, "relaxed_positions_of_atoms_that_moved_over_0.15_angstrom": {"Ge2": [10.55, 6.1, 10.03], "Ge8": [6.93, 1.92, 9.12], "Ge21": [9.31, 3.29, 10.64], "O59": [8.54, 2.03, 9.74], "O65": [1.14, 0.47, 1.71], "O68": [9.22, 8.59, 6.6], "O71": [2.89, 1.7, 3.34], "O78": [10.53, 6.98, 8.52], "O84": [11.71, 10.65, 11.23], "O89": [6.28, 3.54, 9.28], "O90": [1.31, 3.55, 1.61], "O97": [5.23, 1.48, 5.11], "O105": [9.95, 4.53, 9.57], "O107": [8.48, 5.79, 6.78], "P108": [11.09, 2.34, -0.18]}}, {"charge": "−1", "unpaired_electrons": 0, "lowest_of_the_charges_tried_at_fermi_levels": "above 3.79 eV", "formation_energy_in_r2scan_ev": 7.4, "correction_included_in_hse06_ev": 0.16, "bonds_of_the_added_P": "Ge at 2.21, Ge at 2.24, Ge at 2.46 Å", "unpaired_electrons_tried_in_either_method": [0], "starts": {"HSE06": 1, "r²SCAN": 8}, "largest_force_ev_per_angstrom": 0.06, "relaxed_positions_of_atoms_that_moved_over_0.15_angstrom": {"Ge4": [9.0, 1.14, 1.98], "Ge10": [11.36, 3.74, 1.66], "Ge17": [7.93, 9.86, 2.29], "Ge23": [12.13, 11.08, 1.18], "Ge31": [5.8, 8.2, 4.22], "O37": [11.37, 7.48, 3.44], "O40": [6.71, 9.45, 3.47], "O41": [5.53, 8.56, 5.91], "O46": [10.27, -0.15, 2.17], "O54": [6.63, 6.66, 4.05], "O59": [8.55, 1.99, 9.73], "O62": [7.74, 1.89, 0.89], "O65": [1.18, 0.38, 1.83], "O67": [5.25, 6.76, 8.11], "O72": [0.45, 9.24, 2.23], "O77": [11.71, 3.22, 3.32], "O79": [5.98, 5.96, 10.64], "O80": [3.59, 4.24, 10.48], "O84": [11.73, 10.59, 11.29], "O87": [3.15, 1.98, 0.49], "O89": [6.26, 3.5, 9.39], "O92": [8.14, 11.53, 2.55], "O94": [5.59, 3.65, 0.29], "O96": [9.08, 2.18, 3.41], "O104": [2.39, 9.45, 11.66], "P108": [10.63, 2.04, 0.38]}}]}